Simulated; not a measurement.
{"formula": "Y4CN", "space_group": "Imma", "property": "Bader charges", "method": {"name": "r²SCAN, with Bader's analysis of the density", "program": "our DFT code", "known_error": "In our tests on over 100 crystals, our DFT code's and VASP's mean charges of an element differed by 0.01 e in the median, and by about 0.3 e at most, in perchlorates, where our DFT code's match a calculation with all the electrons."}, "notes": ["A Bader charge is not an oxidation state: in a salt it's usually smaller, and in an alloy it also counts how the atoms share the space.", "Our own script averages the atoms' charges, and gives any maximum of the density on a bond between two like atoms of a non-metal or metalloid to those atoms.", "Electrons between the atoms, as in an electride, count as an atom's unless the density has a maximum there."], "values": {"mean_charges_e": {"Y": 1.43, "C": -2.43, "N": -2.07}, "mean_basin_volumes_Å3": {"Y": 19.6, "C": 21.1, "N": 17.5}, "electrons_outside_the_atoms_per_formula_unit": 1.22}, "structure": {"cell": {"a": 7.167, "b": 7.223, "c": 10.144}, "sites": [["Y", "8h", 0, 0.0175, 0.2427], ["Y", "8i", 0.2364, 0.25, 0.0074], ["C", "4a", 0, 0, 0], ["N", "4c", 0.25, 0.25, 0.25]], "relaxed_in": "r²SCAN", "starting_structure": "a calculated one from the Alexandria database"}, "ground_state": {"method": "r²SCAN", "program": "our DFT code", "energy_above_hull_meV_per_atom": 40, "magnetic_order": "none"}, "notes_on_the_results": {"notes": ["The density has maxima away from the nuclei, whose 1.22 electrons per formula unit belong to no atom.", "The basins leave out 11% of the cell, where the density is under 0.001 electrons per bohr³ or belongs to no atom."]}, "run_times": {"this_property": ["Our DFT code, r²SCAN single point with Bader charges (12 atoms, 7×7×7 k-mesh): 8 s on 16 vCPUs (AMD EPYC)."]}}